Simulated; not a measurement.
{"formula": "BaAgInF6", "space_group": "P312", "property": "electric field gradients and quadrupole couplings", "method": {"name": "r²SCAN", "program": "dft", "known_error": "In our tests on 74 crystals, 83 quadrupole couplings of various elements lay typically 10% from the measured ones, and within 25% four times in five, though small ones can be far off."}, "notes": ["The gradients are for atoms at rest. Vzz is the tensor's principal value of largest size. A coupling is the size of eQVzz/h, for the isotope's tabulated quadrupole moment Q (Stone, IAEA, INDC(NDS)-0833, 2021).", "Spin–orbit coupling is left out, which can move the gradients at and beside In. In our tests it moved some heavy elements' by next to nothing, and Bi's in Bi₂Se₃ by over half.", "The remaining notes are on the crystal's structure and ground state.", "r²SCAN puts Cu's and Ag's filled d levels too high, so such a compound's gap is typically 1 to 2 eV too narrow, and can close."], "values": {"sites": {"Ag": {"Vzz_1e21_V_per_m2": 3.65, "asymmetry": 0.0}, "Ba": {"Vzz_1e21_V_per_m2": -1.17, "asymmetry": 0.0, "isotope": "137Ba", "quadrupole_coupling_size_MHz": 6.67, "highest_NQR_line_MHz": 3.33}, "In": {"Vzz_1e21_V_per_m2": 1.13, "asymmetry": 0.0, "Vzz_axis": "along c", "isotope": "115In", "quadrupole_coupling_size_MHz": 21.1, "highest_NQR_line_MHz": 3.52}, "F": {"Vzz_1e21_V_per_m2": 6.38, "asymmetry": 0.68}}}, "structure": {"cell": {"a": 5.957, "c": 5.416}, "sites": [["Ag", "1a", 0, 0, 0], ["Ba", "1d", "1/3", "2/3", 0.5], ["In", "1e", "2/3", "1/3", 0], ["F", "6l", 0.3793, 0.0431, 0.7828]], "relaxed_in": "r²SCAN", "starting_structure": "a calculated one from the Alexandria database"}, "ground_state": {"method": "r²SCAN", "program": "dft", "energy_above_hull_meV_per_atom": 64, "magnetic_order": "none"}, "notes_on_the_results": {"notes": ["By Löwdin's projections, In's p orbital along the axis of Vzz holds 0.32 electrons, and the two across it 0.34 each on average. These counts move charge from anions to cations, so they compare only between sites with like neighbours, and to about 0.03 electron. In our tests an imbalance of under 0.2 electron followed the gradient poorly."]}, "run_times": {"this_property": ["r²SCAN single point with electric field gradients (9 atoms, 7×7×7 k-mesh): 13 s on 4 vCPUs (AMD EPYC).", "r²SCAN single point (9 atoms, 7×7×7 k-mesh): 18 s on 4 vCPUs (AMD EPYC).", "Together these used 2.1 vCPU-minutes."]}}